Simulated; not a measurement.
{"formula": "Ag3BO3", "space_group": "R-3c", "property": "self-trapping of a carrier as a small polaron", "of": {"carrier": "hole"}, "method": {"name": "r²SCAN supercell at one k-point, searched from several distortions in PBEsol, with the carrier's self-interaction avoided by taking its energy from an orbital of the distorted, neutral cell and its forces from a run with a twentieth of it", "program": "VASP 6.6.1, with our DFT code for the permittivities", "known_error": "In 34 cases in oxides and halides, of which only three were free holes, it agreed with measurement on whether a carrier traps itself."}, "notes": ["A starting distortion around a single atom was calculated for Ag and O, and for no other element.", "The remaining notes are on the crystal's structure and ground state.", "r²SCAN puts Cu's and Ag's filled d levels too high, so such a compound's gap is typically 0.8 to 1.5 eV too narrow, and can close."], "values": {"trapping_energy_eV": 0.0}, "structure": {"cell": {"a": 9.93, "c": 13.399}, "sites": [["Ag", "36f", 0.0025, 0.4945, 0.1232], ["B", "12c", 0, 0, 0.1252], ["O", "36f", 0.0093, 0.143, 0.1247]], "relaxed_in": "r²SCAN", "starting_structure": "a measured one from the Crystallography Open Database"}, "ground_state": {"method": "r²SCAN", "program": "our DFT code", "energy_above_hull_meV_per_atom": 0, "magnetic_order": "none"}, "notes_on_the_results": {"notes": ["The supercell has 56 atoms, and its images lie 9.9 Å apart. In that cell, at one mean-value k-point, away from Γ, VASP relaxed four starting distortions with PBEsol, in which none bound the hole, and then the likeliest of them with r²SCAN. In r²SCAN, at that k-point, the undistorted cell's highest filled orbital is 57% on Ag and 42% on O, counting only what lies within spheres about the atoms.", "No self-trapped hole was found. From the likeliest starting structure it spread too far to count as localised in both functionals, even when the forces that it exerts on the atoms were artificially increased. So the trapping energy is given as 0. A large polaron, wider than the cell, isn't ruled out."]}, "run_times": {"this_property": ["Our DFT code, r²SCAN single point (28 atoms, 32 k-points): 12 s on 4 vCPUs (AMD EPYC).", "Our DFT code, r²SCAN DFPT Γ-point phonons, permittivity and Born charges with their ground state (28 atoms, 80 k-points, further k-points of its own for the field's response): 3.0 min on 16 vCPUs (AMD EPYC)."]}}